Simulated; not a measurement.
{"formula": "MgBeSe2", "space_group": "I-42d", "property": "point defect", "of": {"defect": "Be vacancy"}, "method": {"name": "HSE06 supercell at one k-point, with the atoms held where r²SCAN left them after a search in PBEsol, and corrected for its size", "program": "VASP 6.6.1, with our DFT code for the band gap and the permittivities, and pydefect 0.10.1 for the correction", "known_error": "This sort of defect wasn't checked systematically, but donors' levels deeper than 0.1 eV were 0.3 eV from measured ones on average, and anion vacancies' 0.5 eV; it binds localised holes less deeply than our study in r²SCAN, by up to 2 eV in the widest gaps."}, "notes": ["Charges from +4 to −2 were calculated, in a supercell of 48 atoms whose images lie 10.4 Å apart. There, at one mean-value k-point, away from Γ, VASP relaxed 43 defect structures with PBEsol, and then, with r²SCAN, the best at each charge that the defect held. A relaxation stops, often at its first step in the second functional, once it is predicted to gain under 4 meV more in the first or 8 meV in the second, and that gain is counted. One that runs out of steps may have up to 50 meV left. The size correction (after Kumagai and Oba) uses a static permittivity of 7.5 to 7.7 by axis.", "At a charge of 0 or above, the vacancy's holes can bond the anions around it in many ways. So further starting structures brought those anions together, or moved one towards the empty site. The most promising new structures, if any, were also relaxed in r²SCAN, and count where it finds them clearly lower. A still lower one isn't ruled out.", "The remaining notes are on the crystal's structure and ground state.", "The gap in r²SCAN is typically 20 to 30% too narrow, by our tests."], "caution": "Some of these results are doubtful; see the notes after them.", "structure": {"cell": {"a": 5.644, "c": 10.715}, "sites": [["Mg", "4a", 0, 0, 0], ["Be", "4b", 0, 0, 0.5], ["Se", "8d", 0.2962, 0.25, 0.125]], "relaxed_in": "r²SCAN", "starting_structure": "a calculated one from the Alexandria database"}, "values": {"host_band_gap_eV": 3.65, "stable_charges": null, "transition_levels": [{"charges": "+3/-1", "above_valence_band_eV": null, "below_conduction_band_eV": null}, {"charges": "-1/-2", "above_valence_band_eV": 1.42, "below_conduction_band_eV": 2.23}]}, "ground_state": {"method": "r²SCAN", "program": "our DFT code", "energy_above_hull_meV_per_atom": 44, "magnetic_order": "none"}, "notes_on_the_results": {"notes": ["VASP then ran HSE06 on four of the defect's structures and on the perfect cell, with the atoms held. Those are the states that were stable in r²SCAN or might become so, and the hybrid hasn't tested any other charge. The valence-band top is the perfect cell's highest level, moved by r²SCAN's step from its k-point to the true top, and the gap of 3.6 eV is HSE06's by our DFT code.", "As the Fermi level rises through the gap, the defect's charge seems to go from +3 to −1, then −2. (+3/−1) isn't settled: at a charge of +2, a further electron may well be held like the one before it, but this method can't show by how much. The charge of +3 may not be stable at all, since the state at a charge of 0 may lie lower. The charge of −1 may not be stable at all, since the state at a charge of +1 may lie lower. (−1/−2) lies 1.42 eV above the valence-band top and 2.23 eV below the conduction-band bottom.", "Counting from the valence-band top, the study from r²SCAN's energies, in the same gap, has (+3/−1) unsettled at 0.35 eV; (−1/−2) at 1.88 eV. That study's energy at a charge of −1 isn't plain r²SCAN's, whose self-interaction tends to spread a carrier. The trapped hole's energy is taken from its orbital, as calculated in the same structure without that carrier. Not all of that study's levels are settled.", "At a charge of −2, its 4 nearest Se (at first 2.26 Å away) move about 0.1 Å outwards. At a charge of −1, with one unpaired electron and 60% of the atoms' spin on one Se, its 4 nearest Se (at first 2.26 Å away) move by up to 0.3 Å outwards. At a charge of +3, with one unpaired electron and 86% of the atoms' spin on four Se, one Se atom nearby moves 2.4 Å, into the empty site, and then has 3 Se at 2.44 to 2.58 Å.", "With self-interaction taken out, the study in r²SCAN traps a hole 1.88 eV from the valence-band top, at a charge of −1. Methods can differ by half an eV or more on such a carrier, even on one structure.", "These further numbers aren't settled. By HSE06's own states, at +3, −1 and −2, (+3/−1) lies 0.52 eV above the valence-band top.", "At a charge of +3 it has in effect become Se on Be's site beside a vacancy of Se. No barrier to that change was calculated, so a plain vacancy may persist, with other levels. Only the nearest neighbours are listed, so longer bonds may be left out.", "The study in r²SCAN has these doubts, which the hybrid hasn't tested. With the Fermi level at the valence-band top, Mg on Be's site and a distant vacancy of Mg together cost 0.7 eV less, so there this vacancy may turn into such a pair.", "HSE06 often makes so wide a gap too narrow, by a few tenths of an eV or, in the widest, by over 2 eV, so levels may lie further from one edge or both than is given, and one just inside the true gap may be missed."]}, "run_times": {"this_property": ["Our DFT code, r²SCAN single point (8 atoms, 75 k-points): 3 s on 4 vCPUs (Intel Xeon 6975P-C).", "Our DFT code, HSE06 single point with band energies (8 atoms, 32 k-points, bands at 1 k-point): 23 s on 16 vCPUs (AMD EPYC).", "Our DFT code, r²SCAN single point with band energies (8 atoms, 5×5×5 k-mesh, bands at 4 k-points): 10 s on 4 vCPUs (AMD EPYC).", "Our DFT code, r²SCAN DFPT Γ-point phonons, permittivity and Born charges with their ground state (8 atoms, 75 k-points, further k-points of its own for the field's response): 20 s on 16 vCPUs (AMD EPYC).", "pydefect, finite-size charge corrections, 51 runs: 2 to 5 s each on 4 vCPUs, summing to 2.4 min.", "Its runs, timed or not, include those on the perfect crystal, and the semilocal search for the defect's structures."]}}